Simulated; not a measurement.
{"step": "CH3CHCHC* → CH2CHCHC* + H*", "face": "C54-TiSi₂(111)", "about": "Part of a network of reactions for the thermal atomic layer deposition of TiSi2 on itself. The slab was cut from the crystal at rev-vdW-DF2's lattice (a = 4.805, b = 8.267, c = 8.541 Å), and is 6.9 Å thick, with its lowest 42% of atoms held and Si outermost. In rev-vdW-DF2 it had the lowest surface energy of 26 endings of 9 low-index faces that aren't polar, each in its smallest cell, at chemical potentials midway between those of the film's equilibria with its two neighbouring solids. In rev-vdW-DF2's tests of this slab with Cl, CO and an adatom, a finer k-mesh than the energies' moved an energy of adsorption by up to 0.01 eV (1.1%), a wider cell (where the site was the same) by 0.006 eV (0.5%), and more held layers by 0.04 eV (3.5%), where the percentages are of those energies' mean size. The film is taken to be this form of the crystal, though it may grow in another, or be amorphous.", "method": "Plane-wave PAW DFT in our DFT code. rev-vdW-DF2 made the structures and vibrations, from starts that learned potentials proposed, and r²SCAN+rVV10, optB88-vdW and RPBE are single points on those structures. optB88-vdW is close kin to rev-vdW-DF2, so their agreement shows little, and RPBE has no dispersion, so it binds large fragments too weakly. A star marks what is adsorbed. Each fragment is alone in its cell on a clean face, where a film that grows is crowded and rough. Energies are electronic, with no zero-point energy unless they say so. The slab is Ti24Si48, with its lowest 30 atoms held, in a cell of 1.36 nm² by 25 Å, with a dipole correction. Its k-mesh is 2×2 shifted for structures and 3×3 for energies, which are extrapolated from a Gaussian smearing of 0.2 eV. Each energy had a search for lower electronic states. rev-vdW-DF2's also tested for a magnet, and the other methods have spin only where it found one. Wavenumbers are with the slab held still, so by the reduced mass the stretch of a bond to one of its atoms is too low, by up to about half where that atom is much the lighter. Reactants and products are each at their lowest found, and apart, from runs that aren't among those timed here. Atoms count as bonded within 1.22 times the sum of their covalent radii plus 0.1 Å, and hollows of different stacking aren't told apart.", "search": "The learned potential PET-MAD began 18 scans and 40 guesses with the bonds half made, and refined the lowest, which it also tried at 24 other places. Another learned potential climbed from 32 copies of the lowest tops. DFT tried 3 of the lowest paths, and a lower one may exist. Moves between sites and conformers are taken to be faster than the step. One calculator jumped between all these structures, which is the likely cause of any warning on its trajectory's energy.", "known_errors": ["Against 15 barriers of small molecules on Ru, Rh, Ir and NiAl, derived from measurements (three are those of functionals that match molecular beams, one of them RPBE), the mean absolute error was 0.41 eV (46% of the mean size) in rev-vdW-DF2, 0.50 (55%) in r²SCAN+rVV10, 0.35 (39%) in optB88-vdW and 0.16 (18%) in RPBE. On average rev-vdW-DF2 put the 7 from the gas 0.56 eV (77%) too low, the 5 splittings on the surface 0.29 eV (31%) too low and the 3 recombinations 0.28 eV (22%) too high. In rev-vdW-DF2, 29 differences between them of over 0.2 eV (0.87 on average) were 58% off, and 86% had the right sign. So rev-vdW-DF2 missed our pass mark (0.2 eV and 25%, with differences under 50% off and 85% right in sign). RPBE met it. Trends between faces are barely tested. No measured case had a halogen, a precursor or a large ligand, or was on Mo or a silicide.", "A random 162 steps were searched again on PET-MAD alone, about three times as hard and from another seed. In rev-vdW-DF2 its top was over 0.1 eV lower (about 14% of a typical barrier) in 24, and that much higher in 11. Only 10 of the lower ones were converged saddles that lead to the products, and those were at most 0.5 eV lower.", "As a test of the program alone, VASP made r²SCAN+rVV10 single points on the same structures for 1099 steps of smaller fragments without spin. Its barriers differed from our DFT code's by a mean 0.004 eV (0.6% of their mean size), and by at most 0.03."], "outcome": "The top is a saddle that was converged on DFT's forces, with a negative curvature along its mode. DFT relaxations from its two sides gave the structures before and after it. Those could stop at 0.05 eV/Å, so either may be a shelf and no true minimum.", "top_above_the_reactants_eV": {"rev-vdW-DF2": 1.24, "r²SCAN+rVV10": 1.33, "optB88-vdW": 1.19, "RPBE": 1.1, "range": "0.23 eV, 19% of their mean size (0.14 eV without RPBE)"}, "reaction_energy_eV": {"rev-vdW-DF2": 0.13, "r²SCAN+rVV10": 0.15, "optB88-vdW": 0.12, "RPBE": 0.25, "range": "0.13 eV, 80% of their mean size (0.03 eV without RPBE)", "signs": "agree"}, "rates": {"about": "By transition-state theory, at kT/h over the highest in free energy of the top and the two sides, with no tunnelling, diffusion or count of equivalent paths. Where two fragments meet, a constant is per site, and is to be multiplied by both coverages. The adsorbate's atoms vibrate harmonically on a rigid slab, with imaginary modes and those under 50 cm⁻¹ raised to that, which understates the entropy of what is loosely bound.", "°C": [200, 300, 400], "forward": {"rev-vdW-DF2_zero_point_change_to_the_top_eV": -0.14, "rev-vdW-DF2_prefactor_over_the_top_at_300_°C_per_s": "6.8e+12", "log10_rate_constant_per_s": {"rev-vdW-DF2": [1.1, 3.2, 4.6], "r²SCAN+rVV10": [0.2, 2.4, 4.0], "optB88-vdW": [1.6, 3.6, 5.0], "RPBE": [2.6, 4.4, 5.7], "range": [2.4, 2.0, 1.7], "range_without_RPBE": [1.4, 1.2, 1.0]}}, "backward": {"rev-vdW-DF2_zero_point_change_to_the_top_eV": -0.03, "rev-vdW-DF2_prefactor_over_the_top_at_300_°C_per_s": "4.2e+13", "log10_rate_constant_per_s": {"rev-vdW-DF2": [2.0, 4.1, 5.6], "r²SCAN+rVV10": [1.4, 3.6, 5.1], "optB88-vdW": [2.5, 4.5, 5.9], "RPBE": [4.7, 6.4, 7.5], "range": [3.3, 2.8, 2.4], "range_without_RPBE": [1.1, 0.9, 0.8]}}}, "in_rev-vdW-DF2": {"apart": {"CH3CHCHC*": "C to 2 Si and 1 Ti; C to 1 Ti (×2)", "CH2CHCHC*": "C to 2 Si and 1 Ti; C to 1 Ti; C to 1 Si", "H*": "H to 1 Si and 1 Ti"}, "along_the_path": {"before": {"eV_against_the_top_on_the_structures_mesh": -1.03, "parting_C6–H7_Å": 1.1, "bonded": "C to 2 Si and 1 Ti; C to 1 Ti; C to 1 Si and 1 Ti"}, "top": {"eV_against_the_top_on_the_structures_mesh": 0.0, "parting_C6–H7_Å": 1.63, "bonded": "C to 2 Si and 1 Ti; H to 1 Si"}, "after": {"eV_against_the_top_on_the_structures_mesh": -0.45, "parting_C6–H7_Å": 2.73, "bonded": "C to 2 Si and 1 Ti; H to 1 Si"}}, "at_the_top": {"bonds_to_the_slab_Å": {"C1–Si(s)": [1.87, 1.88], "C1–Ti(s)": [2.29], "H7–Si(s)": [1.62]}, "own_bonds_Å": {"C1–C2": 1.41, "C2–H3": 1.1, "C2–C4": 1.42, "C4–H5": 1.09, "C4–C6": 1.39, "C6–H8": 1.09, "C6–H9": 1.09}, "bader_charge_e": -1.94, "bader_charges_e": {"C1": -1.56, "C2": -0.06, "H3": 0.03, "C4": -0.02, "H5": 0.03, "C6": -0.04, "H7": -0.4, "H8": 0.04, "H9": 0.04}, "work_function_eV": {"clean": 4.68, "with_it": 4.4}, "d_band_centre_of_the_bonded_atoms_when_clean_eV": 1.13, "largest_move_of_a_slab_atom_Å": 0.79, "wavenumbers_cm-1": "866i 64 133 177 248 327 403 488 557 671 739 797 846 889 982 1060 1138 1195 1229 1365 1387 1434 1524 3013 3021 3058 3104", "structure_Å": "C1 0.00 0.00 0.74; C2 -0.43 -0.91 1.73; H3 -1.50 -1.16 1.80; C4 0.47 -1.53 2.63; H5 0.24 -2.52 3.01; C6 1.70 -0.94 2.93; H7 2.44 -0.70 1.50; H8 2.45 -1.50 3.49; H9 1.75 0.14 3.06; Ti(s) 0.01 -1.58 -0.92; Si(s) -1.06 0.77 -0.60; Si(s) 1.82 0.26 0.34"}}, "doubts": ["Some of these results are doubtful; see the notes after them."], "notes_on_the_results": {"doubts": ["CH2CHCHC* moves an atom of the slab by 0.85 Å, so it doesn't simply lie on the face as that was cut.", "The top moves an atom of the slab by 0.79 Å, so it doesn't simply lie on the face as that was cut."]}, "run_times": ["a search for a fragment's poses with the learned potential PET-MAD (81 atoms): 655 s on 16 vCPUs (AMD EPYC).", "a search for a step's saddles with the learned potential PET-MAD (81 atoms): 953 s on 16 vCPUs (AMD EPYC).", "rev-vdW-DF2 search for a saddle and its ends in our DFT code, with the learned potential PET-MAD choosing the steps (81 atoms): 908 s on 16 vCPUs (AMD EPYC).", "rev-vdW-DF2 relaxation of a slab in our DFT code (72 atoms): 25 s on 16 vCPUs (AMD EPYC).", "rev-vdW-DF2 single point on a slab in our DFT code, with a search for lower electronic states, 3 runs (72 to 81 atoms): 14 to 300 s each on 16 vCPUs (AMD EPYC).", "r²SCAN+rVV10 single point on a slab in our DFT code, with a search for lower electronic states, 2 runs (72 to 81 atoms): 85 to 146 s each on 16 vCPUs (AMD EPYC).", "optB88-vdW single point on a slab in our DFT code, with a search for lower electronic states, 2 runs (72 to 81 atoms): 27 to 72 s each on 16 vCPUs (AMD EPYC).", "RPBE single point on a slab in our DFT code, with a search for lower electronic states, 2 runs (72 to 81 atoms): 19 to 40 s each on 16 vCPUs (AMD EPYC).", "searches for saddles and their ends with a learned potential, and not DFT (81 atoms): 29 s on one shared H100.", "rev-vdW-DF2 force constants of an adsorbate by finite differences in our DFT code, 2 runs (81 atoms): 376 to 459 s each on 16 vCPUs (AMD EPYC)."]}